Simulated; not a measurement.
{"formula": "LiAlOS", "space_group": "Pmc2_1", "property": "band gap", "method": {"name": "HSE06, without phonons or spin–orbit coupling, but for the values that name the coupling", "program": "dft", "known_error": "In our tests on crystals other than halides to which it gave 4 to 6 eV, HSE06 missed 14 measured band gaps by 0.4 eV on average, nearly always too narrow, and 28 edges of absorption by as much, either way."}, "notes": ["HSE06's band edges were sought on its k-mesh, at points where the ground state's bands lie at or near their edges, and where its own levels pointed to a narrower gap. So a place that symmetry doesn't fix is usually taken from those bands, and is only rough.", "Coordinates of k are in the reciprocal axes of the conventional cell."], "values": {"band_gap_eV": 5.14, "gap_type": "indirect", "valence_top_at": "near k = (0.5, 0.01, 0.42)", "conduction_bottom_at": "Γ", "least_direct_gap_eV": 5.79, "least_direct_gap_at": "near k = (0.5, 0.42, 0.39)", "band_gap_with_spin_orbit_eV": 5.14}, "structure": {"cell": {"a": 3.56, "b": 6.443, "c": 5.272}, "sites": [["Li", "2a", 0, 0.2156, 0], ["Al", "2b", 0.5, 0.376, 0.4065], ["O", "2b", 0.5, 0.3867, 0.0718], ["S", "2a", 0, 0.188, 0.5264]], "relaxed_in": "r²SCAN", "starting_structure": "a calculated one from the Open Quantum Materials Database"}, "ground_state": {"method": "r²SCAN", "program": "dft", "energy_above_hull_meV_per_atom": 71, "band_gap_eV": 4.57, "magnetic_order": "none"}, "notes_on_the_results": {"notes": ["Spin–orbit coupling doesn't change the gap in r²SCAN on this structure, and so is taken not to change HSE06's."]}, "run_times": {"this_property": ["HSE06 single point with band energies (8 atoms, 54 k-points, bands at 8 k-points): 10 s on 16 vCPUs (Intel Xeon).", "r²SCAN+SOC single point with band energies (8 atoms, 90 k-points, with a search for the band edges over many further k-points): 12 s on 16 vCPUs (Intel Xeon).", "Together these used 5.9 vCPU-minutes.", "Of these, the runs added for a study of the band edges with spin–orbit coupling (methods run: r²SCAN+SOC) used 3.2 vCPU-minutes.", "A calculation may also rest on runs that weren't added for it."]}}